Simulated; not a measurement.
{"formula": "Cs2Mn3Te4", "space_group": "Ibam", "property": "surface energy and band edges", "of": {"face": "(0 1 1)", "termination": "Mn, with Te at 0.14 Å beneath it as cut"}, "method": {"name": "r²SCAN+rVV10 on a slab, with HSE06 for the band edges that are marked so", "program": "dft", "known_error": "Magnets with a gap are untested, and on ten faces of other crystals ionisation energies were on average 0.8 eV too low in r²SCAN and 0.4 eV off in HSE06, and up to 1.7 and 1.1 too low."}, "notes": ["The slab was started in the crystal's magnetic order, and no other was tried at the face.", "The band edges are the crystal's own, and leave out the face's states in the gap.", "The moments are sizes, for each element's outermost atoms, however deep those lie. Each is within a sphere whose radius is about 0.4 of its atom's shortest bond, so a change in that bond at the face changes the value by that alone.", "The cut parts a slightly buckled plane of atoms, and a face that ends in the whole plane can have very different values.", "The slab's atoms weren't shaken in DFT, so any distortion that orders the orbitals at the face may have been missed. In our tests with a U on six faces whose ions have a choice of orbitals, shaking lowered two surface energies, by 12 and 23%.", "The slab is bare and stoichiometric. A learned potential (PET-OMat) chose its cut and starting positions, from which r²SCAN+rVV10 relaxed it, with its middle held. A reconstruction may have been missed.", "The remaining notes are on the crystal's structure and ground state.", "Without a U, the gap in r²SCAN+rVV10 of a compound with moments on an open d shell can be several times too narrow.", "With spin–orbit coupling a gap in r²SCAN+rVV10 is usually too narrow, so it needn't be nearer the real one than the gap without.", "r²SCAN+rVV10 can choose the wrong magnetic order, or give one to a crystal that really has none."], "caution": "Some of these results are doubtful; see the notes after them.", "values": {"surface_energy_J_per_m2": 0.47, "ionisation_energy_eV": 5.37, "electron_affinity_eV": 3.37, "ionisation_energy_hse06_eV": 5.86, "electron_affinity_hse06_eV": 3.04, "gap_at_face_eV": 1.26, "filled_surface_states_above_valence_top_eV": 0.75, "tensile_surface_stress_averaged_over_directions_N_per_m": 0.0, "outer_atoms_move_out_from_slab_middle_A": {"Mn": -2.13}, "moment_within_spheres_of_topmost_atoms_μB": {"Mn": 4.32}, "their_moment_within_spheres_in_the_crystal_μB": {"Mn": 4.25}}, "structure": {"cell": {"a": 6.39, "b": 12.702, "c": 15.402}, "sites": [["Cs", "8j", 0.2381, 0.3772, 0], ["Mn", "4a", 0, 0, 0.25], ["Mn", "8g", 0, 0.2552, 0.25], ["Te", "16k", 0.2376, 0.1286, 0.148]], "relaxed_in": "r²SCAN+rVV10", "starting_structure": "a measured one from the Crystallography Open Database", "slab": {"atoms": 54, "thickness_A": 29.4, "surface_cell": {"a": 6.39, "b": 10.48, "gamma": 72.3}}}, "ground_state": {"method": "r²SCAN+rVV10", "program": "dft", "energy_above_hull_meV_per_atom": 0, "magnetic_order": "antiferromagnetic"}, "notes_on_the_results": {"notes": ["Relaxing forms new Mn–Te bonds of 2.91 Å in place of severed ones.", "It moves Mn atoms by up to 2.8 Å, so the values are of a face that has rearranged, and may no longer end as it was cut.", "The cut breaks 12.5 Cs–Te (3.89 to 3.93 Å) and 6.3 Mn–Te (2.71 Å) bonds per nm², besides 6.3 Mn–Mn (3.20 to 3.24 Å) contacts, for the two new faces together.", "The values leave out spin–orbit coupling, which takes the crystal's gap from 2.01 to 1.87 eV, and can move both band edges."]}, "run_times": {"this_property": ["The learned potential PET-OMat, first guess at the structure, which DFT may not use (18 atoms): 12 s on 4 vCPUs (AMD EPYC).", "The learned potential PET-OMat, screening and relaxations of candidate slabs, 4 runs: from 65 s (at most 96 atoms, 1 face) to 5.7 min (at most 96 atoms, 15 faces) on 16 vCPUs, summing to 10 min.", "r²SCAN+rVV10 relaxation in a fixed cell, 6 runs (6 k-points, spin-polarised, cell with vacuum): from 90 s (36 atoms, 4 steps) to 5.0 min (54 atoms, 4 steps) on 16 vCPUs (Intel Xeon), summing to 16 min.", "r²SCAN+rVV10 single point, 12 runs (spin-polarised): from 28 s (36 atoms, 2 k-points, cell with vacuum) to 4.2 min (54 atoms, 8 k-points, cell with vacuum) on 16 vCPUs (Intel Xeon), summing to 16 min.", "r²SCAN+rVV10 single point with band energies, 3 runs (54 atoms, 8 k-points, spin-polarised, cell with vacuum): from 4.2 min to 8.8 min (both of those: bands at 14 k-points) on 16 vCPUs (Intel Xeon), summing to 20 min.", "r²SCAN+rVV10 single point with band energies (18 atoms, 16 k-points, bands at 1 k-point, spin-polarised): 59 s on 4 vCPUs (Intel Xeon).", "HSE06 single point with band energies (18 atoms, 16 k-points, bands at 6 k-points, spin-polarised): 4.8 min on 16 vCPUs (Intel Xeon).", "HSE06 single point, 3 runs (36 atoms, spin-polarised, cell with vacuum): from 2.0 min (2 k-points) to 3.8 min (4 k-points) on 16 vCPUs (Intel Xeon), summing to 8.8 min.", "Together these used 20 vCPU-hours.", "These runs were for 3 cuts of its faces together."]}}